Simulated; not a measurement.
{"formula": "CaAu4Ga2Al", "space_group": "R-3m", "property": "Bader charges", "method": {"name": "r²SCAN, with Bader's analysis of the density", "program": "our DFT code", "known_error": "In our tests on over 100 crystals, our DFT code's and VASP's mean charges of an element differed by 0.01 e in the median, and by about 0.3 e at most, in perchlorates, where our DFT code's match a calculation with all the electrons."}, "notes": ["Sites are numbered by element in the order of the structure's list, and are given only where an element's atoms differ by 0.05 e or more.", "A Bader charge is not an oxidation state: in a salt it's usually smaller, and in an alloy it also counts how the atoms share the space.", "Our own script averages the atoms' charges, and gives any maximum of the density on a bond between two like atoms of a non-metal or metalloid to those atoms.", "Electrons between the atoms, as in an electride, count as an atom's unless the density has a maximum there.", "The values leave out spin–orbit coupling."], "structure": {"cell": {"a": 4.418, "c": 27.247}, "sites": [["Ca", "3a", 0, 0, 0], ["Au", "6c", 0, 0, 0.1389], ["Au", "6c", 0, 0, 0.4036], ["Ga", "6c", 0, 0, 0.2576], ["Al", "3b", 0, 0, 0.5]], "relaxed_in": "r²SCAN", "starting_structure": "a calculated one from the Alexandria database"}, "values": {"mean_charges_e": {"Ca": 1.45, "Au": -1.07, "Ga": 0.42, "Al": 1.98}, "charges_of_unlike_sites_e": {"Au1": -0.93, "Au2": -1.2}, "mean_basin_volumes_Å3": {"Ca": 14.0, "Au": 25.0, "Ga": 16.7, "Al": 6.2}}, "ground_state": {"method": "r²SCAN", "program": "our DFT code", "energy_above_hull_meV_per_atom": 85, "magnetic_order": "none"}, "run_times": {"this_property": ["Our DFT code, r²SCAN single point with Bader charges (8 atoms, 722 k-points): 28 s on 4 vCPUs (AMD EPYC)."]}}